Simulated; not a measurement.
{"formula": "YFeO3", "space_group": "Pnma", "property": "relaxed structure and ground state", "method": {"name": "r²SCAN", "program": "dft", "in_general": "The crystal is relaxed with density functional theory in a plane-wave PAW code, using r²SCAN, a meta-GGA functional, with spin. DFT starts from a learned potential's guess (PET-MAD or PET-OMat) where that lies near the starting structure, and from the starting structure too where the guess goes far. A few collinear magnetic orders are tried wherever a moment survives, and the relaxation keeps the starting symmetry unless such an order lowers it. All this is at 0 K, for perfectly ordered crystals, without zero-point energy, spin–orbit coupling, a Hubbard U or long-range dispersion forces."}, "values": {"volume_Å3_per_atom": 11.21, "density_g_per_cm3": 5.71, "formation_energy_eV_per_atom": -2.812, "cohesive_energy_eV_per_atom": 6.27, "band_gap_eV": 1.66, "least_direct_gap_eV": 1.66, "magnetic_order": "antiferromagnetic", "net_spin_moment_μB_per_formula_unit": 0.0, "largest_atomic_spin_moment_μB": 3.8}, "structure": {"cell": {"a": 5.601, "b": 7.6, "c": 5.269}, "sites": [["Y", "4c", 0.0701, 0.25, 0.4809], ["Fe", "4a", 0, 0, 0], ["O", "4c", 0.4604, 0.25, 0.6115], ["O", "8d", 0.1954, 0.5573, 0.6927]], "relaxed_in": "r²SCAN", "starting_structure": "a measured one from the Crystallography Open Database", "before_relaxation": {"space_group": "Pnma", "cell": {"a": 5.588, "b": 7.595, "c": 5.274}, "sites": [["Y", "4c", 0.0685, 0.25, 0.4821], ["Fe", "4a", 0, 0, 0], ["O", "4c", 0.4603, 0.25, 0.6104], ["O", "8d", 0.1954, 0.5567, 0.6922]]}}, "measured": ["Measured at an unlisted temperature: a = 5.588 Å, b = 7.595 Å and c = 5.274 Å (Acta Crystallographica B, 1995; COD 2101386). The relaxed volume is 0.2% larger. In the measured cell, the relaxed fractional coordinates put every atom within 0.02 Å of its measured place."], "notes_on_the_results": {"notes": ["Relaxed YFeO₃: space group Pnma, 20 atoms in the primitive cell, 11.21 Å³ per atom, 5.71 g/cm³", "Neighbours: Y has 8 O at 2.23 to 2.68 Å [1 more O at 3.18 Å]. Fe has 6 O (4 at 2.00 and 2 at 2.03 Å) [FeO₆ octahedron]. O1 has 2 Fe at 2.00 Å (143° apart) and 2 Y at 2.23 and 2.29 Å. O2 has 2 Fe at 2.00 and 2.03 Å (145° apart) and 3 Y (1 at 2.28, 1 at 2.48 and 1 at 2.68 Å). The shortest Y–Fe distance is 3.07 Å, Y–Y 3.71 Å and Fe–Fe 3.80 Å.", "Formation energy: −2.812 eV per atom, from hcp Y (space group P6_3/mmc, ferromagnetic in r²SCAN, unlike the real metal; the moments lower it by about 40 meV per atom), ferromagnetic bcc Fe (space group Im-3m) and O₂ molecules.", "Magnetism: antiferromagnetic, with no net moment. Spins are opposed in all of the Fe–Fe pairs at 3.80 Å and in all at 3.84 Å. The spins form alternating (110) layers, 2.3 Å apart. The pairs that O bridges at over 140° are Fe–O–Fe at 3.80 Å (143°) and 3.84 Å (145°), all opposed. The moments within atomic spheres, whose radii are about 0.4 of each atom's shortest bond and so grow with it, are Fe ±3.80 μB.", "This is the lowest state found from 18 collinear starts. On the structure relaxed from parallel spins, rougher runs with fewer k-points give the states these energies in meV per Fe, by the share of Fe–Fe pairs that are opposed: this order (all at 3.82 Å, all at 3.86 Å and none at 5.29 Å), −270; half at 3.82 Å, all at 3.86 Å and none at 5.29 Å, −234; none at 3.82 Å, all at 3.86 Å and none at 5.29 Å, −195; all at 3.82 Å, half at 3.86 Å and none at 5.29 Å, −192; parallel, 0. With each relaxed and with the full k-points, this state lies 279 meV per Fe below parallel spins. The list leaves out further states, from −189 up.", "Band gap (r²SCAN): 1.66 eV, direct, at the zone-boundary point k = (0, 0.5, 0.5). Here k is in the reciprocal axes of the conventional cell."]}, "run_times": {"this_calculation": ["r²SCAN single point, 5 runs (20 atoms): from 6 s (72 k-points, light settings) to 44 s (64 k-points, spin-polarised, light settings) on 4 vCPUs, summing to 1.9 min.", "r²SCAN single point, 19 runs (spin-polarised): from 9 s (20 atoms, 72 k-points, light settings) to 48 s (40 atoms, 36 k-points, light settings) on 16 vCPUs, summing to 6.5 min.", "r²SCAN relaxation, 2 runs (20 atoms, spin-polarised): 42 s (36 k-points, 8 steps) and 63 s (90 k-points, 7 steps) on 16 vCPUs (AMD EPYC).", "r²SCAN single point with band energies, 2 runs (20 atoms, 180 k-points, spin-polarised): 39 s (bands at 20 k-points) and 69 s (bands at 102 k-points) on 16 vCPUs (Intel Xeon).", "Together these used 2.8 vCPU-hours."]}}